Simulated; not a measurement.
{"formula": "ZnS", "space_group": "P6_3mc", "property": "core-level binding energy in X-ray photoemission", "of": {"line": "Zn 2p3/2"}, "method": {"name": "HSE06 without the valence electrons' spin–orbit coupling, with a core electron taken out of one atom in a supercell of 72 atoms, and the valence electrons relaxed (ΔSCF)", "program": "dft", "known_error": "In our tests without moments, this calculation in HSE06 put 15 measured lines of elements past Ti too low by 0.4 to 2.8 eV, so only differences between one element's crystals should be set against measurements."}, "notes": ["The hole leaves the supercell charged. The DFT code adds 0.34 eV for its periodic images, with the electrons' permittivity of 5.4 that it gives in r²SCAN.", "Counted from the valence band's top, an energy tells as much of that top as of the atom's charge, and a spectrum that is counted from the Fermi level would lie higher.", "The sites of Zn are numbered as the structure lists them, and a value without a site is the mean over its atoms.", "The energies are the calculation's own, with no measured line to set their scale. In the supercell, the DFT code's search for a lower state of the electrons was off. Satellites, vibrations and surfaces are left out.", "The remaining notes are on the crystal's structure and ground state.", "The gap in r²SCAN is typically 20 to 30% too narrow, by our tests."], "values": {"binding_energy_from_the_valence_band_top_eV": 1017.88, "binding_energy_from_the_valence_band_top_by_site_eV": {"Zn1": 1017.88, "Zn2": 1017.89}, "counted_from": "the valence band's top"}, "structure": {"cell": {"a": 3.809, "c": 12.466}, "sites": [["Zn", "2a", 0, 0, 0], ["Zn", "2b", "1/3", "2/3", 0.2499], ["S", "2a", 0, 0, 0.1871], ["S", "2b", "1/3", "2/3", 0.4375]], "relaxed_in": "r²SCAN", "starting_structure": "a measured one from the Crystallography Open Database"}, "ground_state": {"method": "r²SCAN", "program": "dft", "energy_above_hull_meV_per_atom": 0, "magnetic_order": "none"}, "notes_on_the_results": {"notes": ["The same calculation in plain r²SCAN gives a mean of 1023.64 eV. Part of that difference is the core's own, and alike in all of the element's crystals."]}, "run_times": {"this_property": ["HSE06 single point (8 atoms, 72 k-points): 16 s on 16 vCPUs (AMD EPYC).", "r²SCAN DFPT permittivity and Born charges with their ground state (8 atoms, 192 k-points, further k-points of its own for the field's response): 15 s on 16 vCPUs (AMD EPYC).", "pydefect, image-charge correction: 2 s on 4 vCPUs (AMD EPYC).", "HSE06 ΔSCF core-level binding energy from a ground state and a spin-polarised core-hole run, 2 runs (72 atoms, 2×2×2 k-mesh): 39 to 42 min each on 32 vCPUs (Intel Xeon).", "r²SCAN single point (8 atoms, 72 k-points): 6 s on 4 vCPUs (AMD EPYC).", "r²SCAN ΔSCF core-level binding energy from a ground state and a spin-polarised core-hole run, 2 runs (72 atoms, 2×2×2 k-mesh): 66 to 88 s each on 16 vCPUs (AMD EPYC).", "Together these used 44 vCPU-hours."]}}